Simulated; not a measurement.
{"formula": "YNbGe", "space_group": "P4/nmm", "property": "plasma frequency and Fermi velocity", "method": {"name": "r²SCAN", "program": "The DFT code and BoltzTraP2 26.3.1", "known_error": "In our tests on 28 metals, its plasma frequencies missed the measured ones by 13% in the median and were mostly too high, most of all in the magnets Fe and FeSn, at 1.7 and 2.6 times the measured."}, "notes": ["BoltzTraP2 interpolated the bands from 369 irreducible k-points. The sums over the Fermi surface are at 300 K, without spin–orbit coupling. The plasma frequency is Drude's, unscreened. All electrons are taken to have one mean free path λ, which isn't calculated. Correlations that make electrons heavier are left out.", "These are the figures of the magnetic order that is given, and can change much with that order.", "The remaining notes are on the crystal's structure and ground state.", "r²SCAN can give a metal moments that are too large, or that the real one lacks, and can choose the wrong order."], "structure": {"origin_choice": 2, "cell": {"a": 4.015, "c": 7.903}, "sites": [["Y", "2c", 0.25, 0.25, 0.353], ["Nb", "2a", 0.75, 0.25, 0], ["Ge", "2c", 0.25, 0.25, 0.758]], "relaxed_in": "r²SCAN", "starting_structure": "a calculated one from the Open Quantum Materials Database"}, "values": {"plasma_frequency_eV": 3.6, "rms_fermi_velocity_1e5_m_per_s": 5.81, "resistivity_times_mean_free_path_1e-16_ohm_m2": 23.3, "lowest_plasma_frequency_eV": 2.24, "highest_plasma_frequency_eV": 4.11, "resistivity_times_mean_free_path_along_best_axis_1e-16_ohm_m2": 18.6, "resistivity_times_mean_free_path_along_worst_axis_1e-16_ohm_m2": 48.0, "spin_polarisation_of_current_percent": 24}, "ground_state": {"method": "r²SCAN", "program": "dft", "energy_above_hull_meV_per_atom": 0, "magnetic_order": "ferromagnetic"}, "notes_on_the_results": {"notes": ["The plasma frequency is 4.11 eV in the ab plane and 2.24 along c, with a root mean square of 3.60.", "The resistivity times λ is 18.6 × 10⁻¹⁶ Ω m² in the ab plane and 48.0 along c, with a harmonic mean of 23.3.", "The mean plasma frequency is 2.84 eV for the majority spin and 2.21 eV for the minority spin, which add in squares. In these sums the two spins have 0.23 and 0.08 states per eV and atom, with root-mean-square velocities of 5.36 and 6.88 × 10⁵ m/s. With one relaxation time, the current's spin polarisation is 24%, in favour of the majority spin."]}, "run_times": {"this_property": ["r²SCAN single point with band energies (6 atoms, 648 k-points, bands at 65 k-points, spin-polarised): 26 s on 4 vCPUs (AMD EPYC).", "r²SCAN single point with band energies, 4 runs (6 atoms, 648 k-points, spin-polarised): from 10 s (bands at 160 k-points) to 18 s (bands at 320 k-points) on 16 vCPUs (AMD EPYC), summing to 58 s.", "BoltzTraP2, band interpolation and Boltzmann transport, 3 runs (6 atoms, 9 bands): from 6 s (65 irreducible k-points) to 8 s (160 irreducible k-points) on 4 vCPUs (Intel Xeon), summing to 21 s.", "Together these used 19 vCPU-minutes."]}}